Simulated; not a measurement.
{"title": "Diffusion of Nb through V₂AlC, by Al vacancies", "series": ["Guests in V₂AlC, on the Al site", "Nb in conducting carbides, on a metal's site"], "method": "Plane-wave PAW DFT in our DFT code, in a neutral periodic cell of the ideal crystal, of fixed size, at 0 K, with no zero-point energy or spin–orbit coupling. The learned potential PET-OMat-S 1.0 proposed starting structures, and gives none of the values. r²SCAN relaxed them with quicker settings: a 2×2×2 k-mesh, a smearing of 0.2 eV, coarser grids, larger cores for a host's late metals, and plane waves that fade out around 390 eV. r²SCAN's energies are single points at those structures, on a 6×6×5 mesh (interpolated from a coarser one) with that cutoff at 390 eV and a search for lower electronic and magnetic states, and are extrapolated from a smearing of 0.1 eV to none. PBEsol, RPBE and optB86b-vdW gave single points on the coarse mesh, with spin only where r²SCAN has moments and with those structures stretched to each one's own lattice, and take r²SCAN's correction for the mesh.", "search": "The potential found 10 forms and tried 31 paths between them. r²SCAN then made 11 relaxations, screened the saddles that could matter by single points, and made 3 climbing-image elastic bands, from bent starts. No saddle's vibrations were calculated. The search allows one vacancy, within 5.7 Å of the guest, and at most one host atom on a wrong site, so it leaves out clusters of vacancies. This is diffusion through the perfect lattice, while in a real film grain boundaries are often much faster.", "definitions": "The migration barrier is the highest saddle of the lowest path found on which the guest can travel without end, over the defect's lowest form. The pair has to travel as a whole, so the vacancy must also get round the guest, or leave it and come back. A binding energy is positive where the two attract. The activation energies are the highest saddle over the lone guest on its site, with and without the cost of making the vacancy, and hold at low temperature while few guests are paired. But where a vacancy costs less than the binding energy, most guests on these sites are paired in equilibrium, so the one with equilibrium vacancies counts from the pair, and equals the migration barrier. Clusters aren't allowed for. A guest that prefers another sort of site has to pay that difference too. A removed host atom joins its own pure element (body-centred cubic V; face-centred cubic Al; diamond), so energies for different sites aren't for one equilibrium. A relaxation volume is by how much the defect would swell the crystal at a fixed shape (which the bulk modulus also assumes), and directions are on the conventional cell's three axes.", "known_errors": "Against measurements, the main method's activation energies with equilibrium vacancies, taken at a pure element's chemical potential or midway between the two and not at these records' narrower limits, were 51% off on average (2.25 eV, and at worst 101% too high, for Mo in MoSi₂) for 10 cases in TiC, ZrC, NbC, NiAl, MoSi₂, TiSi₂, CoSi₂ and TiN, and 9 were too high. That misses our mark for the values. The other functionals erred alike. The cell's size and the search's limits explain a part. The rest, which wasn't tested, is probably that real samples are off stoichiometry, and diffuse by clusters of defects or along boundaries. So diffusion in a real film may be many decades faster. The barrier wasn't checked apart from the other terms. In tests, a final mesh 1.6 times as dense moved 9 barriers by 0.01 eV on average (0.4% of their size, and 0.03 eV at most), and 21 vacancies' formation energies by 0.03 eV on average (1.4% of their size, and 0.13 eV at most). Cells of twice the size moved 14 barriers by 0.09 eV on average (3.0% of their size, and 0.39 eV at most), and 12 vacancies' formation energies by 0.07 eV on average (2.3% of their size, and 0.29 eV at most). VASP in our DFT code's place moved 7 barriers by 0.01 eV on average (0.3% of their size, and 0.02 eV at most), and 4 vacancies' formation energies by 0.01 eV on average (0.3% of their size, and 0.02 eV at most). The search can miss a lower path or form. Of 53 routes that a test searched again, twice as hard and with other potentials, 4 ended with a saddle or a resting form over 0.1 eV lower, and 2 with one that much higher, by up to 23% of the barrier. Binding energies are less sure in proportion. The denser mesh moved 7 of them by 0.03 eV on average (9% of their size, and 0.06 eV at most), and the larger cells moved 10 by 0.04 eV (10%, and 0.14 eV at most).", "host": {"name": "V₂AlC", "structure": "layered MAX phase", "space_group": "P6_3/mmc (194)", "r²SCAN lattice constants, Å": [2.886, 2.886, 13.119], "r²SCAN bulk modulus, GPa": 185, "supercell": "128 sites, at least 11.54 Å from their images", "formation energy, eV per atom": {"r²SCAN": -0.62, "PBEsol": -0.58, "RPBE": -0.56, "optB86b-vdW": -0.57}}, "values": {"migration barrier, eV": {"r²SCAN": 1.21, "PBEsol": 1.05, "RPBE": 1.05, "optB86b-vdW": 1.05}, "vacancy's formation energy, eV": {"against pure Al": {"r²SCAN": 2.98, "PBEsol": 2.94, "RPBE": 2.66, "optB86b-vdW": 2.86}}, "activation energy with equilibrium vacancies, eV": {"against pure Al": {"r²SCAN": 4.19, "PBEsol": 4.01, "RPBE": 3.73, "optB86b-vdW": 3.92}}, "binding energy of the lowest pair, eV": {"r²SCAN": 0.0, "PBEsol": -0.01, "RPBE": -0.01, "optB86b-vdW": -0.01}, "activation energy at a fixed concentration of vacancies, eV": {"r²SCAN": 1.21, "PBEsol": 1.06, "RPBE": 1.06, "optB86b-vdW": 1.06}, "r²SCAN binding energy of a pair 5.0 Å apart, eV": 0.0, "the path's highest hop that moves the guest": {"in which": "the guest moves 2.9 Å", "its top over the lowest pair, eV": {"r²SCAN": 1.21, "PBEsol": 1.05, "RPBE": 1.05, "optB86b-vdW": 1.05}}, "directions": "That barrier is for travel within the (0 0 1) plane or any equivalent. No way in all three dimensions was established. A vacancy that goes further than 5.7 Å from the guest wasn't tried, and might open more directions at that barrier.", "agreement": "r²SCAN, PBEsol, RPBE and optB86b-vdW put the migration barrier from 1.05 to 1.21 eV, a spread of 13% of r²SCAN's value."}, "rates": {"about": "Each is log₁₀ of a rate in s⁻¹, as ν exp(−E/kT) with that functional's energy. ν is 2.6 THz, the frequency in a sine-shaped well of the limiting hop's r²SCAN height, length and mass. That leaves out the entropy and the number of equivalent hops, which can add two or more decades, and an error of 0.1 eV is 0.75 decades at 400 °C.", "one pair's passages over the highest saddle": {"100 °C": {"r²SCAN": -3.9, "PBEsol": -1.8, "RPBE": -1.8, "optB86b-vdW": -1.7}, "400 °C": {"r²SCAN": 3.4, "PBEsol": 4.5, "RPBE": 4.6, "optB86b-vdW": 4.6}, "800 °C": {"r²SCAN": 6.7, "PBEsol": 7.5, "RPBE": 7.5, "optB86b-vdW": 7.5}}}, "the lowest form, in r²SCAN": {"form": "The guest is on a site of Al, 0.02 Å from its centre. Empty site: Al (5.0 Å from the guest).", "guest's nearest atoms' distances, Å": {"V": [2.74, 2.74, 2.75, 2.75, 2.75, 2.75], "Al": [2.88, 2.88, 2.91, 2.91, 2.91, 2.91]}, "guest's moment, μB": 0.0, "relaxation volume, Å³": 2.8, "atoms around the guest (x y z from it, Å)": "V 1.43 0.83 2.18; V 1.43 0.83 -2.18; V -1.46 0.82 2.18; V -0.02 -1.68 2.18; V -1.46 0.82 -2.18; V -0.02 -1.68 -2.18; Al -1.48 2.47 0.00; Al 1.40 -2.52 0.00; Al -2.91 0.02 0.00; Al -1.44 -2.53 0.00; Al 1.53 2.48 0.00; Al 2.91 0.08 0.00"}, "the highest saddle, in r²SCAN": {"on a hop in which": "the guest moves 2.9 Å", "guest's nearest atoms' distances, Å": {"V": [2.47, 2.47, 2.97, 2.97, 2.97, 2.97], "Al": [2.58, 2.73]}, "guest's moment, μB": 0.0, "relaxation volume, Å³": 2.2, "atoms around the guest (x y z from it, Å)": "V 0.00 1.09 2.22; V 0.00 1.09 -2.22; Al 0.01 -2.58 0.00; Al 0.00 2.73 0.00; V -1.40 -1.48 2.17; V -1.40 -1.48 -2.17; V 1.40 -1.48 -2.17; V 1.40 -1.48 2.17; C 0.00 -0.62 -3.31; C 0.00 -0.62 3.31"}, "path": {"about": "Energies here are r²SCAN's with the quicker settings, over form A, which is the lowest with the final ones. These hops can be repeated without end, and each round advances the guest by 2.5 Å along [1 -1 0] on average.", "forms": {"A": {"energy, eV": 0.0, "form": "The guest is on a site of Al, 0.02 Å from its centre. Empty site: Al (5.0 Å from the guest)."}, "B": {"energy, eV": 0.1, "form": "The guest is on a site of Al, 0.05 Å from its centre. Empty site: Al (2.9 Å from the guest)."}, "C": {"energy, eV": 0.07, "form": "The guest is on a site of Al, 0.02 Å from its centre. Empty site: Al (5.0 Å from the guest)."}}, "hops": [{"from": "A", "to": "B", "in which": "an atom of Al moves 2.73 Å", "top, eV": 0.93}, {"from": "B", "to": "C", "in which": "an atom of Al moves 2.79 Å", "top, eV": 1.0}, {"from": "C", "to": "B", "in which": "an atom of Al moves 2.79 Å", "top, eV": 1.0}, {"from": "B", "to": "B", "in which": "the guest moves 2.9 Å", "top, eV": 1.22}, {"from": "B", "to": "A", "in which": "an atom of Al moves 2.73 Å", "top, eV": 0.93}]}, "run_times": ["r²SCAN relaxation of the perfect supercell, in our DFT code (128 atoms): 65 s on 16 vCPUs (AMD EPYC).", "r²SCAN single points at the full cutoff, on the fine mesh with a search for lower electronic states, and on the coarse mesh, in our DFT code, 2 runs (127 to 128 atoms): 809 to 1,558 s each on 16 vCPUs (AMD EPYC).", "single points in PBEsol, RPBE, optB86b-vdW, in our DFT code, 2 runs (127 to 128 atoms): 161 to 207 s each on 8 vCPUs (AMD EPYC).", "relaxations of a reference crystal or molecule in each functional, in our DFT code, 10 runs (1 to 8 atoms): 4 to 51 s each on 8 vCPUs (AMD EPYC, Intel Xeon).", "a search for forms and paths with the learned potential PET-OMat-S 1.0, which only proposes structures (127 atoms): 319 s on 8 vCPUs (Intel Xeon).", "a stretch of the search for the lowest path, which is many r²SCAN relaxations and elastic bands, in our DFT code (127 atoms): 104 s on one H100.", "r²SCAN single points at the full cutoff, on the fine mesh with a search for lower electronic states, and on the coarse mesh, in our DFT code, 6 runs (127 to 128 atoms): 34 to 52 s each on one H100.", "single points in PBEsol, RPBE, optB86b-vdW, in our DFT code, 2 runs (127 to 128 atoms): 14 to 29 s each on one H100.", "a search for single sites' forms with the learned potential PET-OMat-S 1.0, which only proposes structures, 2 runs (127 to 128 atoms): 60 to 288 s each on 4 vCPUs (AMD EPYC).", "r²SCAN relaxations of one site, in our DFT code, 2 runs (127 to 128 atoms): 174 to 270 s each on 8 vCPUs (AMD EPYC, AMD EPYC 9755)."]}